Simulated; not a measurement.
{"formula": "VPdSi", "space_group": "Pnma", "property": "magnetic ordering temperature, exchange couplings and magnons", "method": {"name": "r²SCAN linear response, with a classical Monte Carlo", "program": "The DFT code and UppASD 6.0.2"}, "notes": ["These values belong to the calculated collinear order, which may well not be the real one, and another order would have others.", "The spins are turned slightly, with all the electrons free to relax, and the energy is mapped on E = −Σ J e·e over pairs of unit vectors, so a positive J favours parallel spins.", "The Curie–Weiss temperature is much rougher than an ordering temperature, and can have the wrong sign where couplings compete.", "A coupling's neighbours are the number of such pairs that an atom of its first site has, on average.", "The remaining notes are on the crystal's structure and ground state.", "r²SCAN can give a metal moments that are too large, or that the real one lacks, and can choose the wrong order.", "r²SCAN's large moments on V made several metals' volumes over 5% too large in our tests."], "caution": "Some of these results are doubtful; see the notes after them.", "structure": {"cell": {"a": 6.151, "b": 3.821, "c": 7.269}, "sites": [["V", "4c", 0.0294, 0.25, 0.1755], ["Pd", "4c", 0.1489, 0.25, 0.5629], ["Si", "4c", 0.2554, 0.25, 0.8752]], "relaxed_in": "r²SCAN", "starting_structure": "a calculated one from the Alexandria database"}, "values": {"neel_temperature_K": 534, "mean_field_temperature_K": 835, "curie_weiss_temperature_K": -1120, "model_keeps_the_order": true, "magnon_bandwidth_meV": 224, "fastest_magnon_speed_km_per_s": 81, "mean_spins_with_what_they_induce_μB": {"V": 2.07}, "chief_couplings": [{"pair": "V–V", "distance_Å": 3.21, "neighbours": 2, "spins": "opposed", "J_meV": -78.6}, {"pair": "V–V", "distance_Å": 3.26, "neighbours": 2, "spins": "opposed", "J_meV": -29.7}, {"pair": "V–V", "distance_Å": 3.82, "neighbours": 2, "spins": "parallel", "J_meV": -9.9}, {"pair": "V–V", "distance_Å": 4.92, "neighbours": 4, "spins": "parallel", "J_meV": -8.3}, {"pair": "V–V", "distance_Å": 5.02, "neighbours": 4, "spins": "opposed", "J_meV": -4.1}, {"pair": "V–V", "distance_Å": 7.24, "neighbours": 4, "spins": "parallel", "J_meV": 5.5}, {"pair": "V–V", "distance_Å": 7.24, "neighbours": 2, "spins": "opposed", "J_meV": -4.6}, {"pair": "V–V", "distance_Å": 7.27, "neighbours": 2, "spins": "parallel", "J_meV": 4.8}]}, "ground_state": {"method": "r²SCAN", "program": "dft", "energy_above_hull_meV_per_atom": 56, "magnetic_order": "antiferromagnetic"}, "notes_on_the_results": {"notes": ["In this calculation it is a metal.", "All of one atom's couplings add up to: V +216 meV. In such a sum each counts as positive where it favours this order. The model fades them out between 12 and 24 Å, and each sum is of the faded ones, though the chief couplings are given whole. In the model, parallel spins lie 253 meV per spin above this order, with the structure held.", "In the model this order is stable against every small turn, so no spiral, canting or other order lies lower.", "Couplings that oppose this order cancel 32% of those that favour it. The Monte Carlo's figure is sensitive to errors in that share.", "The magnons are from linear spin-wave theory without anisotropy. The higher magnons would be broadened by the electrons' spin flips.", "The response is on a k-mesh of 512 points, with a smearing of 0.1 eV.", "A metal's distant couplings converge slowly. In our test on 142 metals of up to 16 atoms, by the force theorem, a k-mesh 1.5 times as fine, with the couplings faded out by 36 Å, changed the mean-field temperature by a median 1%. It changed those stiffnesses and magnon speeds that we would give as values by a median 3%, and one in ten by over 14%, and it reversed the order's stability against small turns in 9 of the metals."]}, "run_times": {"this_property": ["r²SCAN single point (12 atoms, 90 k-points, spin-polarised, light settings): 25 s on 4 vCPUs (Intel Xeon).", "r²SCAN single point with exchange couplings (12 atoms, 512 k-points, spin-polarised): 7.4 min on 16 vCPUs (Intel Xeon).", "UppASD, classical Heisenberg Monte Carlo temperature scan with the model's ground state and spin waves (4 spins and 2,720 couplings per cell, supercells of some thousands of spins): 6.3 min on 4 vCPUs (AMD EPYC).", "Together these used 2.4 vCPU-hours."]}}